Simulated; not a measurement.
{"formula": "SrY8", "space_group": "Fmmm", "property": "electric field gradients and quadrupole couplings", "method": {"name": "r²SCAN", "program": "dft", "known_error": "In our tests on 74 crystals, none a known magnet or with a U, 83 quadrupole couplings lay typically 10% from the measured ones, but small ones can be far off, and in four salts with nearly degenerate d orbitals Fe's Mössbauer splittings were mostly 1.6 to 3 times too large."}, "notes": ["The gradients are for atoms at rest. Vzz is the tensor's principal value of largest size. A coupling is the size of eQVzz/h, for the isotope's tabulated quadrupole moment Q (Stone, IAEA, INDC(NDS)-0833, 2021). A site's number counts its element's sites in the structure's order.", "The gradients are those of the magnetic state, whose order, uneven filling of the orbitals or slight distortion can give a site a gradient or an asymmetry that the structure's symmetry forbids. Where it makes a site's atoms differ, the largest is given. An NQR line leaves out the hyperfine field of that order, which would split it.", "The remaining notes are on the crystal's structure and ground state.", "r²SCAN can give a metal moments that are too large, or that the real one lacks, and can choose the wrong order."], "caution": "Some of these results are doubtful; see the notes after them.", "structure": {"cell": {"a": 5.299, "b": 14.756, "c": 16.218}, "sites": [["Sr", "4a", 0, 0, 0], ["Y", "8h", 0, 0.3254, 0], ["Y", "8i", 0, 0, 0.3242], ["Y", "16m", 0, 0.1719, 0.1688]], "relaxed_in": "r²SCAN", "starting_structure": "a calculated one from the Alexandria database"}, "values": {"sites": {"Sr": {"Vzz_1e21_V_per_m2": 1.64, "asymmetry": 0.26, "Vzz_axis": "along a", "isotope": "87Sr", "quadrupole_coupling_size_MHz": 12.1, "highest_NQR_line_MHz": 2.0}, "Y1": {"Vzz_1e21_V_per_m2": -3.63, "asymmetry": 0.54}, "Y2": {"Vzz_1e21_V_per_m2": 0.84, "asymmetry": 0.24}, "Y3": {"Vzz_1e21_V_per_m2": 3.12, "asymmetry": 0.16}}}, "ground_state": {"method": "r²SCAN", "program": "dft", "energy_above_hull_meV_per_atom": 115, "magnetic_order": "ferromagnetic"}, "notes_on_the_results": {"notes": ["At Y1, Y2 and Y3, a coarser mesh of k-points may change the gradient by up to a quarter, or by 0.04 × 10²¹ V/m² where it is small.", "The remaining notes are on the crystal's structure and ground state.", "The crystal's relaxation began in space group I4/mmm with 9 atoms in the primitive cell, and didn't keep that symmetry."]}, "run_times": {"this_property": ["r²SCAN single point with electric field gradients, 2 runs (9 atoms, spin-polarised): 54 s (648 k-points) and 83 s (1,296 k-points) on 16 vCPUs (AMD EPYC)."]}}